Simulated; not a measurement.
{"material": "amorphous Al₀.₆Ca₀.₄O₀.₇₉N₀.₃₄ on Si", "family": "amorphous insulators on silicon, germanium and other cubic channels", "design": {"channel": "Si", "host": "Al", "guest": "Ca", "share": 0.4, "nitrogen": 0.3}, "what": "one cell of amorphous Al₀.₆Ca₀.₄O₀.₇₉N₀.₃₄", "formula": "Al36Ca24N20O48", "method": "Quenched from the melt with the learned potential PET-MAD, which also gave the vibrations, and relaxed with its cell in r²SCAN (our DFT code). The gap with vibrations is from one snapshot, so its difference from the gap at rest is noisy. A gap is at Γ. It passes over one filled level for every 20 anions, and up to as many empty ones that are spread over fewer than ten atoms. Our DFT code is version 0.2.0, and VASP is version 6.6.1, in our patched build r10. PET-MAD gives forces in two ways, as the gradient of its energy and by a quicker direct prediction, which needn't agree with it. This cell was quenched with the gradient, and the glasses in the method's own check against measurements with the direct forces. The optical permittivity is from r²SCAN in VASP.", "check_against_measurements": {"summary": "This method failed its check, against internal photoemission from one group on 12 channels and photoemission from seven groups on silicon. Between channels, a change in the insulator's conduction edge over the channel's valence edge was 0.68 eV off (root mean square), where 0.5 was allowed and predicting no change gives 0.70. A change of insulator was 0.69 eV off for electrons, against 0.64, and 0.87 for holes, against 0.92. Without silica, both were about twice as far off as predicting no change. Against internal photoemission, the conduction edges of insulators other than silica lay 0.5 eV too low on silicon, on average, and 0.5 eV too high on germanium. Barriers for holes were 0.7 eV too high on average, and Al₂O₃'s and HfO₂'s on silicon 0.9 to 2.3 eV too high. Nine of the alloy channels weren't compared, SiGe among them. The channel's gap, which the barrier for electrons subtracts, is unchecked, as are the density, the permittivity and the bonds.", "properties": {}}, "caveats": ["By our own rule, a cell is partly crystallised if its cations' strongest Bragg peak is over half a perfect crystal's. Glassy ones have 0.15 to 0.4 of it, and some lie between.", "The hybrid's gaps of these glasses can miss those of real films by about 2 eV either way. Silica's is 9.9 eV against a measured 8.9 (Afanas'ev and Stesmans, 2000)."], "quench_ps": 13.8, "partly_crystallised": false, "density_g_cm3": 2.859, "optical_permittivity_zz": 3.271, "gap_ev": {"r2scan": 2.89, "hse06": 3.69, "dielectric_dependent_pbe0": 4.866, "dielectric_dependent_pbe0_with_vibrations": 4.502}, "cations": {"Al": {"anions_around": 3.972, "median_bond_angstrom": 1.807}, "Ca": {"anions_around": 6.125, "median_bond_angstrom": 2.479}}, "largest_force_left_ev_angstrom": 0.055, "structure_from_learned_potential": {"lattice_angstrom": [[12.023, 0.0, 0.0], [0.0, 12.023, 0.0], [0.0, 0.0, 12.023]], "sites_fractional": [["O", 0.1401, 0.736, 0.5172], ["Ca", 0.3112, 0.5556, 0.1738], ["O", 0.8333, 0.532, 0.4848], ["Al", 0.792, 0.785, 0.6823], ["O", 0.1932, 0.4105, 0.2398], ["O", 0.0657, 0.4818, 0.5449], ["O", 0.7973, 0.4515, 0.927], ["O", 0.5504, 0.1366, 0.8352], ["Al", 0.5154, 0.6506, 0.3259], ["Al", 0.0021, 0.7995, 0.5366], ["O", 0.2704, 0.7802, 0.1932], ["O", 0.4345, 0.0943, 0.4868], ["O", 0.1147, 0.2445, 0.9133], ["N", 0.3493, 0.2639, 0.9013], ["Ca", 0.3737, 0.0677, 0.6913], ["O", 0.7831, 0.3447, 0.147], ["Al", 0.0638, 0.4806, 0.2189], ["N", 0.2245, 0.06, 0.832], ["Al", 0.7948, 0.9574, 0.3955], ["Al", 0.5167, 0.4073, 0.6914], ["Al", 0.2919, 0.3232, 0.3021], ["Al", 0.0843, 0.1831, 0.2869], ["Ca", 0.2152, 0.3578, 0.5779], ["Al", 0.8934, 0.3127, 0.2411], ["Al", 0.213, 0.8667, 0.5163], ["Al", 0.1171, 0.5436, 0.9731], ["O", 0.7197, 0.6664, 0.6154], ["Al", 0.3923, 0.812, 0.7111], ["Ca", 0.1247, 0.631, 0.6839], ["Al", 0.1259, 0.0953, 0.9418], ["O", 0.7479, 0.8985, 0.6029], ["O", 0.3036, 0.5412, 0.5779], ["O", 0.2507, 0.4772, 0.9747], ["N", 0.9335, 0.7172, 0.6447], ["Al", 0.7856, 0.0363, 0.6197], ["O", 0.646, 0.1525, 0.1837], ["O", 0.8549, 0.6996, 0.231], ["O", 0.6544, 0.9093, 0.9988], ["O", 0.6307, 0.5731, 0.2567], ["Al", 0.9203, 0.8238, 0.2567], ["Ca", 0.7618, 0.6736, 0.3834], ["O", 0.5751, 0.7162, 0.4441], ["N", 0.5339, 0.4996, 0.5646], ["N", 0.6561, 0.3487, 0.7361], ["Al", 0.2266, 0.2216, 0.8052], ["Al", 0.8683, 0.1348, 0.8696], ["Al", 0.1374, 0.7325, 0.1535], ["Al", 0.9969, 0.986, 0.4393], ["O", 0.8237, 0.2229, 0.3388], ["Ca", 0.0214, 0.3868, 0.7351], ["N", 0.4344, 0.4925, 0.7967], ["O", 0.8564, 0.489, 0.7163], ["O", 0.3004, 0.6994, 0.758], ["Ca", 0.6428, 0.9602, 0.8186], ["N", 0.6932, 0.6505, 0.0287], ["Ca", 0.223, 0.1069, 0.4716], ["O", 0.0517, 0.5469, 0.8433], ["O", 0.1737, 0.0707, 0.0749], ["Ca", 0.9427, 0.3248, 0.002], ["Al", 0.4947, 0.2427, 0.923], ["O", 0.1611, 0.674, 0.0216], ["Al", 0.5849, 0.0971, 0.4871], ["Al", 0.7026, 0.7801, 0.9587], ["Ca", 0.0715, 0.0374, 0.7171], ["O", 0.2131, 0.3749, 0.7608], ["N", 0.8722, 0.065, 0.4948], ["Ca", 0.365, 0.9844, 0.944], ["O", 0.4544, 0.9187, 0.7849], ["Al", 0.9497, 0.4418, 0.4594], ["O", 0.9863, 0.0584, 0.9146], ["O", 0.819, 0.0592, 0.7576], ["N", 0.3478, 0.3435, 0.4403], ["N", 0.0037, 0.2337, 0.1707], ["O", 0.3296, 0.8826, 0.6018], ["O", 0.4772, 0.5614, 0.077], ["Al", 0.4029, 0.8286, 0.1486], ["O", 0.1216, 0.6159, 0.2429], ["N", 0.5904, 0.2389, 0.416], ["N", 0.9489, 0.4389, 0.3069], ["Al", 0.5924, 0.2109, 0.7138], ["Al", 0.3869, 0.5921, 0.6904], ["Ca", 0.6031, 0.4918, 0.9325], ["O", 0.024, 0.4854, 0.0742], ["Al", 0.5829, 0.6541, 0.1297], ["O", 0.3883, 0.3105, 0.1936], ["O", 0.4158, 0.9727, 0.191], ["N", 0.3907, 0.5694, 0.3486], ["O", 0.235, 0.1835, 0.2928], ["Ca", 0.3468, 0.6587, 0.9405], ["Al", 0.6888, 0.165, 0.3228], ["Al", 0.3194, 0.4091, 0.8594], ["O", 0.8872, 0.3259, 0.5355], ["Ca", 0.4546, 0.8908, 0.3985], ["O", 0.4836, 0.7057, 0.6621], ["Al", 0.4072, 0.4875, 0.4741], ["Al", 0.9131, 0.207, 0.4593], ["Al", 0.7024, 0.2406, 0.0729], ["O", 0.6495, 0.1053, 0.6205], ["O", 0.8038, 0.1636, 0.9981], ["N", 0.4662, 0.2656, 0.6458], ["Ca", 0.8709, 0.6174, 0.8682], ["Al", 0.8494, 0.5921, 0.615], ["Ca", 0.4507, 0.1428, 0.2462], ["N", 0.5836, 0.3134, 0.0164], ["Al", 0.7885, 0.3826, 0.7983], ["N", 0.7629, 0.7832, 0.8258], ["N", 0.0844, 0.9415, 0.5532], ["Ca", 0.5445, 0.407, 0.188], ["Ca", 0.2255, 0.2776, 0.0714], ["O", 0.0567, 0.2226, 0.4285], ["Al", 0.4552, 0.2543, 0.4962], ["Ca", 0.1963, 0.5946, 0.4159], ["O", 0.0429, 0.8424, 0.1772], ["O", 0.3958, 0.8175, 0.0053], ["Ca", 0.951, 0.0472, 0.1186], ["Ca", 0.7013, 0.3811, 0.5237], ["O", 0.8277, 0.9449, 0.2419], ["O", 0.0533, 0.0389, 0.3143], ["Al", 0.5818, 0.646, 0.5728], ["Ca", 0.6414, 0.9425, 0.176], ["Ca", 0.8151, 0.5442, 0.1426], ["O", 0.1996, 0.1815, 0.6504], ["N", 0.5207, 0.7648, 0.22], ["O", 0.2699, 0.9293, 0.3986], ["Ca", 0.2079, 0.9629, 0.2244], ["O", 0.8909, 0.2732, 0.8148], ["N", 0.9156, 0.8484, 0.4133], ["N", 0.6519, 0.0134, 0.3806]]}, "structure_after_r2scan": {"lattice_angstrom": [[11.792, 0.0, -0.026], [0.0, 12.101, -0.02], [-0.026, -0.02, 12.133]], "sites_fractional": [["O", 0.1408, 0.7356, 0.5128], ["Ca", 0.3106, 0.5587, 0.1767], ["O", 0.8299, 0.53, 0.4892], ["Al", 0.7932, 0.7844, 0.6867], ["O", 0.1929, 0.4136, 0.2414], ["O", 0.0639, 0.4807, 0.5471], ["O", 0.7966, 0.4535, 0.929], ["O", 0.5504, 0.1362, 0.8311], ["Al", 0.5178, 0.6488, 0.3258], ["Al", 0.0018, 0.8003, 0.5342], ["O", 0.2709, 0.7804, 0.1922], ["O", 0.4297, 0.0994, 0.49], ["O", 0.1148, 0.2407, 0.9155], ["N", 0.3506, 0.2661, 0.9023], ["Ca", 0.3759, 0.0658, 0.6931], ["O", 0.7828, 0.3447, 0.1475], ["Al", 0.0617, 0.4827, 0.2205], ["N", 0.2319, 0.0589, 0.8361], ["Al", 0.7928, 0.9606, 0.3869], ["Al", 0.5142, 0.4086, 0.692], ["Al", 0.2923, 0.3256, 0.303], ["Al", 0.0866, 0.1821, 0.2879], ["Ca", 0.2147, 0.3531, 0.5804], ["Al", 0.8935, 0.3129, 0.2427], ["Al", 0.2158, 0.865, 0.5125], ["Al", 0.1153, 0.5436, 0.975], ["O", 0.7185, 0.6659, 0.6245], ["Al", 0.3918, 0.8116, 0.7096], ["Ca", 0.1237, 0.6308, 0.6814], ["Al", 0.1299, 0.0922, 0.9434], ["O", 0.7416, 0.9008, 0.6192], ["O", 0.3006, 0.541, 0.5798], ["O", 0.2492, 0.4752, 0.9754], ["N", 0.9347, 0.7178, 0.6418], ["Al", 0.7852, 0.0369, 0.6181], ["O", 0.644, 0.1535, 0.1825], ["O", 0.8562, 0.7004, 0.2285], ["O", 0.6468, 0.91, 0.994], ["O", 0.6326, 0.5724, 0.2541], ["Al", 0.9187, 0.8257, 0.2546], ["Ca", 0.7688, 0.6701, 0.3813], ["O", 0.5815, 0.713, 0.4429], ["N", 0.5341, 0.4998, 0.5664], ["N", 0.6544, 0.3492, 0.7381], ["Al", 0.2279, 0.2197, 0.8079], ["Al", 0.8719, 0.1376, 0.8684], ["Al", 0.1356, 0.7322, 0.1545], ["Al", 0.9966, 0.9855, 0.4389], ["O", 0.8233, 0.2218, 0.3374], ["Ca", 0.0221, 0.3883, 0.7392], ["N", 0.4328, 0.4951, 0.797], ["O", 0.8556, 0.49, 0.7191], ["O", 0.298, 0.7009, 0.7573], ["Ca", 0.6493, 0.9582, 0.8121], ["N", 0.6926, 0.6527, 0.0268], ["Ca", 0.2246, 0.1028, 0.4724], ["O", 0.0524, 0.5486, 0.8449], ["O", 0.1662, 0.0701, 0.0795], ["Ca", 0.9417, 0.3246, 0.005], ["Al", 0.4978, 0.2422, 0.9204], ["O", 0.1604, 0.6718, 0.0251], ["Al", 0.5816, 0.0994, 0.4849], ["Al", 0.6996, 0.7815, 0.9577], ["Ca", 0.0745, 0.034, 0.7189], ["O", 0.2123, 0.3717, 0.7623], ["N", 0.869, 0.0632, 0.4914], ["Ca", 0.3804, 0.9776, 0.9437], ["O", 0.4587, 0.9154, 0.7834], ["Al", 0.9471, 0.4396, 0.4612], ["O", 0.9882, 0.0556, 0.9121], ["O", 0.8264, 0.0667, 0.7522], ["N", 0.3457, 0.3481, 0.4409], ["N", 0.0057, 0.2356, 0.173], ["O", 0.3298, 0.8846, 0.6025], ["O", 0.4762, 0.5611, 0.0785], ["Al", 0.4039, 0.8267, 0.1455], ["O", 0.119, 0.6176, 0.244], ["N", 0.5884, 0.2396, 0.4155], ["N", 0.9466, 0.4399, 0.3095], ["Al", 0.5912, 0.2124, 0.7118], ["Al", 0.3853, 0.5936, 0.6906], ["Ca", 0.6006, 0.4923, 0.9335], ["O", 0.0214, 0.4862, 0.0763], ["Al", 0.5828, 0.655, 0.1296], ["O", 0.3888, 0.3129, 0.1945], ["O", 0.4184, 0.9724, 0.1769], ["N", 0.3893, 0.5724, 0.3521], ["O", 0.2397, 0.184, 0.2945], ["Ca", 0.3451, 0.6553, 0.9386], ["Al", 0.6852, 0.167, 0.321], ["Al", 0.3189, 0.409, 0.8604], ["O", 0.8852, 0.323, 0.5342], ["Ca", 0.4629, 0.8839, 0.3946], ["O", 0.4815, 0.7057, 0.6579], ["Al", 0.4062, 0.4896, 0.4756], ["Al", 0.9124, 0.2051, 0.4583], ["Al", 0.7034, 0.2393, 0.0729], ["O", 0.6485, 0.1087, 0.6171], ["O", 0.8066, 0.1637, 0.9974], ["N", 0.4629, 0.2692, 0.6452], ["Ca", 0.8696, 0.6183, 0.8723], ["Al", 0.849, 0.5915, 0.6176], ["Ca", 0.4441, 0.1423, 0.2408], ["N", 0.585, 0.3131, 0.015], ["Al", 0.7878, 0.3845, 0.8016], ["N", 0.7693, 0.7848, 0.8304], ["N", 0.0854, 0.9404, 0.5516], ["Ca", 0.5478, 0.4053, 0.1844], ["Ca", 0.2255, 0.2813, 0.0706], ["O", 0.0583, 0.2213, 0.4285], ["Al", 0.4525, 0.2568, 0.4967], ["Ca", 0.1914, 0.5887, 0.4175], ["O", 0.0429, 0.8442, 0.1765], ["O", 0.4003, 0.8098, 0.0042], ["Ca", 0.9555, 0.0501, 0.1153], ["Ca", 0.6993, 0.3798, 0.5286], ["O", 0.8261, 0.9467, 0.2381], ["O", 0.056, 0.0388, 0.3166], ["Al", 0.5824, 0.6453, 0.5718], ["Ca", 0.6371, 0.9462, 0.1692], ["Ca", 0.8149, 0.5449, 0.1406], ["O", 0.1974, 0.1777, 0.6548], ["N", 0.5216, 0.7643, 0.2223], ["O", 0.2755, 0.9267, 0.3966], ["Ca", 0.2083, 0.9603, 0.2236], ["O", 0.8913, 0.2768, 0.8188], ["N", 0.9123, 0.8498, 0.4108], ["N", 0.6463, 0.0147, 0.3772]]}, "run_times": ["r²SCAN and HSE06 on the channel's crystal in our DFT code (8 atoms): 26 s on 16 vCPUs (Intel Xeon).", "melt and quench of the insulator on the channel with PET-MAD, 10 runs (240 atoms): 596 to 2,521 s each on 16 vCPUs (AMD EPYC, Intel Xeon).", "r²SCAN relaxation of the stack in our DFT code, 10 runs (240 atoms): 106 to 427 s each on 16 vCPUs (AMD EPYC, Intel Xeon).", "melt, quench and vibrations of the glass with PET-MAD, on its energy's gradient, 6 runs (128 atoms): 3,651 to 4,093 s each on 4 vCPUs (AMD EPYC).", "r²SCAN relaxation of the glass in our DFT code, 6 runs (128 atoms): 121 to 482 s each on 16 vCPUs (AMD EPYC, Intel Xeon).", "levels of the glass in our DFT code, once with HSE06 and twice with dielectric-dependent PBE0, 6 runs (128 atoms): 269 to 645 s each on 16 vCPUs (AMD EPYC, Intel Xeon)."]}